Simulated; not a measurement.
{"formula": "Na2RuOsO6", "space_group": "P2_1/c", "property": "magnetic ground state among collinear orders", "method": {"name": "r²SCAN", "program": "dft", "known_error": "On insulators without a U in our tests, it told rightly whether a magnet has a net moment or is an antiferromagnet in 124 of 135, missed measured ordered moments by 0.4 μB on average, and gave an order to 9 of 22 that really have none. Its competing phases and elements may have used any of our builds. Put on one zero, their energies agreed within 0.13 meV per atom in nine of ten, but about one magnetic run in fifty ended in another state."}, "notes": ["The moments are spins alone, and a site's is that within a sphere whose radius is about 0.4 of its atom's shortest bond. That holds only a third to three quarters of a 4d or 5d ion's spin.", "The values with spin–orbit coupling rest on a further run, with no atom moved and the spins started along c. All the others leave it out.", "The magnetic orders were compared without spin–orbit coupling, which is strong on Ru and Os, and can change which is lowest."], "caution": "Some of these results are doubtful; see the notes after them.", "structure": {"cell": {"a": 5.294, "b": 5.363, "c": 9.208, "beta": 125.05}, "sites": [["Na", "4e", 0.2401, 0.0411, 0.7499], ["Ru", "2a", 0, 0, 0], ["Os", "2d", 0.5, 0, 0.5], ["O", "4e", 0.1655, 0.2062, 0.4577], ["O", "4e", 0.2545, 0.709, 0.4581], ["O", "4e", 0.3347, 0.013, 0.2516]], "relaxed_in": "r²SCAN", "starting_structure": "a calculated one from the Open Quantum Materials Database"}, "values": {"magnetic_order": "ferrimagnetic", "kind_of_order_is_decided_in_this_method": true, "net_moment_μB_per_formula_unit": 0.0, "site_moments_μB": {"Ru": 1.16, "Os": -0.96}, "with_spin_orbit": {"sizes_of_spin_moments_μB": {"Ru": 1.15, "Os": 0.9}, "net_spin_moment_μB_per_formula_unit": 0.13}, "without_it_on_the_same_k_points": {"sizes_of_spin_moments_μB": {"Ru": 1.16, "Os": 0.96}, "net_spin_moment_μB_per_formula_unit": 0.0}, "list_of_orders": [{"order": "the ground state's order (spins opposed in all of the Os–Ru pairs at 3.77 Å, none of the Ru–Ru pairs at 5.29 Å and none at 5.33 Å)", "energy_meV_per_magnetic_atom": 0}, {"order": "spins opposed in 5/6 of the Os–Ru pairs at 3.77 Å, none of the Ru–Ru pairs at 5.29 Å and half at 5.33 Å", "energy_meV_per_magnetic_atom": 35}, {"order": "spins opposed in 2/3 of the Os–Ru pairs at 3.77 Å, none of the Ru–Ru pairs at 5.29 Å and half at 5.33 Å", "energy_meV_per_magnetic_atom": 66}]}, "ground_state": {"method": "r²SCAN", "program": "dft", "energy_above_hull_meV_per_atom": 7}, "notes_on_the_results": {"notes": ["By their coarse meshes of k-points, the list's energies can be several meV off.", "Spins are opposed in all of the Os–Ru pairs at 3.77 Å and in none of the Os–Os pairs at 5.29 Å. The pairs that O bridges at over 140° are Os–O–Ru at 3.77 Å (153°), all opposed.", "This is the lowest state found from 21 collinear starts. The list's distances and energies, per Ru or Os atom, are from rougher runs with fewer k-points, on the structure relaxed from parallel spins. Some spins of a parallel start turned over by themselves, so there is no relaxed parallel state to compare with. The list leaves out further states, from +67 up.", "Without a U, the gap in r²SCAN of a compound with moments on an open d shell can be several times too narrow."]}}